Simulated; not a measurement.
{"formula": "LaPdZn2", "space_group": "Cmcm", "property": "orbital make-up of the electronic states", "method": {"name": "r²SCAN, with Löwdin's projections of the states", "program": "our DFT code", "known_error": "In our tests on 61 crystals, our DFT code and VASP agreed within 0.05 eV on a centre and 1 point on a share nine times in ten, but another choice of orbitals often changes a share by 10 to 60% of itself, and typically moves a centre by 0.1 eV, or by 0.3 for an early metal's d and 0.7 for a metal's p."}, "notes": ["Our DFT code projects the states on free atoms' orbitals, made orthogonal by Löwdin's method, and our own script averages over energy, so counts and shares are approximate.", "A shell's centre is the mean energy of the middle 80% of its filled states, over all its element's atoms, and its marks are the means around their 10% and 90% points. Its count includes its share of the bonds, so a formally empty shell has one too.", "In our tests against measurement (in arXiv:1505.05245 and arXiv:2007.11150), r²SCAN put the d states of Zn and Cd 1.6 to 3.2 eV too high.", "Energies are from the Fermi level, and states are counted down to −12 eV, or −17 for La 5d and Zn 3d. A shell may have gaps between its marks, so its centre is a mean and needn't be a level. Weight in a distant band can pull a mark far out, and the centre too.", "Densities of states are of both spins, and are converged to about 5%, except beside narrow peaks and in dips. Those at the Fermi level are averaged over about 0.1 eV, so beside a steep edge they take in its tail.", "The d shell of La is wide enough to take in part of the neighbours' states, so its weight in the filled states and at the Fermi level can be too high.", "The f shell of La is empty in the free atom, so its count is mixed in from other states, and its weight in the filled states and at the Fermi level depends much on the projection."], "caution": "Some of these results are doubtful; see the notes after them.", "values": {"filled_shells": {"La 5d": {"electrons_per_atom": 2.7, "centre_eV": -2.4, "lower_mark_eV": -5.7, "upper_mark_eV": -0.3}, "La 4f": {"electrons_per_atom": 0.2, "centre_eV": -1.76, "lower_mark_eV": -4.6, "upper_mark_eV": -0.2}, "Pd 4d": {"electrons_per_atom": 9.4, "centre_eV": -3.47, "lower_mark_eV": -4.8, "upper_mark_eV": -2.4}, "Zn 3d": {"electrons_per_atom": 10.0, "centre_eV": -7.3, "lower_mark_eV": -7.5, "upper_mark_eV": -7.0}}, "states_at_the_fermi_level_per_eV_per_atom": 0.45, "mean_states_per_eV_per_atom_in_ranges_from_the_fermi_level": {"−1.5 to 0 eV": 0.45, "−0.3 to 0 eV": 0.5, "0 to 0.3 eV": 0.42, "0 to 1.5 eV": 0.51}, "shares_at_the_fermi_level_percent": {"La 5d": 45, "Pd 4d": 7, "La 4f": 6, "Zn 3d": 1, "the rest": 41}, "states_at_the_fermi_level_per_eV_per_atom_of_its_element": {"La 5d": 0.81, "La 4f": 0.11, "Pd 4d": 0.12, "Zn 3d": 0.008}}, "structure": {"cell": {"a": 4.358, "b": 9.969, "c": 7.329}, "sites": [["La", "4c", 0, 0.07, 0.25], ["Pd", "4c", 0, 0.7882, 0.25], ["Zn", "8f", 0, 0.3553, 0.0593]], "relaxed_in": "r²SCAN", "starting_structure": "a calculated one from the Open Quantum Materials Database"}, "ground_state": {"method": "r²SCAN", "program": "our DFT code", "energy_above_hull_meV_per_atom": 0, "magnetic_order": "none"}, "notes_on_the_results": {"notes": ["Within 1.5 eV of the Fermi level the density of states, per eV and atom and averaged over about 0.1 eV, is highest (0.77) at +1.00 eV. It stays above half of that from −0.93 to +1.33 eV. Within 1.5 eV of the Fermi level it is lowest (0.28) at +1.45 eV.", "The rest of the states lies in shells that aren't named, such as most elements' outer s, or in no orbital, as between the atoms. At the Fermi level it is so large that the named shells are a poor description. Most metals' empty p shells aren't projected on, so their neighbours' counts and shares take in part of that weight."]}, "run_times": {"this_property": ["Our DFT code, r²SCAN single point with density of states (8 atoms, 405 k-points, 2,601-point k-mesh for the density of states): 24 s on 16 vCPUs (AMD EPYC)."]}}